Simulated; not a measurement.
{"material": "amorphous SiO₂/largely crystalline HfO₂ with an oxide layer of 75% C and 25% La", "family": "dipole layers between amorphous silica and largely crystalline hafnia", "design": {"dopant": "La", "codopant": "C", "share": 75}, "added_cations_1e14_per_cm2": {"C": 5.44, "La": 1.81}, "method": "Learned potentials made this structure. NEP89 quenched the two films, and PET-MAD relaxed them, and then, with every mass set to 25 u, melted the middle of the stack at 5000 K, held it at 3200 K for 4.5 ps, cooled it to 1400 K in 9 ps and then to 100 K, and relaxed it. r²SCAN at 500 eV (PAW, Γ point, dipole correction) then relaxed it for up to 12 steps, towards 0.12 eV/Å. Atoms tagged 0 stayed where the potentials put them, and those tagged 2 moved as one body. The undoped stacks' and crystalline oxides' values were calculated beforehand in the DFT code, with the same PAW files. A threshold shift is the vacuum step of a blank, which is the same stack with a layer of HfO₂, less this stack's. In trials with C alone, no chain of bonds joined the silica to the hafnia in 12 of 16 cells. The shift of such a cell is that of two separate faces with the oxide between them, and not of a bonded gate stack. About half of the carbon was free CO₂.", "check_against_measurements": "This method missed its check: for six elements, differences between mean shifts were 0.32 V off, where 0.25 was allowed and predicting no change gives 0.44. That supports a large change's direction, and not its size. The other quantities are unchecked.", "limits": "There is no silicon channel, gate metal or fixed charge, and the layer was put at the interface by hand. The potentials have no explicit long-range electrostatics. PET-MAD's energies favour large dipoles more than r²SCAN's do, so it probably exaggerates differences between layers. The slab's free faces can set its gap. The melt's height is fixed by an assumed volume for each oxide, which the added thickness mostly repeats.", "note": "This is one small glass. Its step scatters from glass to glass by 0.6 to 1.2 V, depending on the layer, so only the mean of many is a prediction. A state's shares are as the DFT code divides it among the atoms, and another division would give other shares.", "zero_of_the_shifts": "The blank only adds HfO₂ to HfO₂, which should shift nothing, yet its vacuum step lies 0.26 ± 0.05 V from that of the stack with no layer, for an unknown cause. So the zero of these shifts is unsure by about that much, and those from the blank were mostly more negative than the measured ones.", "r2SCAN": {"vacuum_step_hafnia_less_silica_eV": 0.924, "slab_gap_eV": 3.435, "highest_filled_state_shares": {"Si": 0.0, "O": 0.95, "Hf": 0.05, "C": 0.0, "La": 0.0}, "lowest_empty_state_shares": {"Si": 0.25, "O": 0.73, "Hf": 0.0, "C": 0.01, "La": 0.0}, "threshold_shift_V": -2.404, "largest_force_left_eV_per_angstrom": 0.802, "dopants": {"C": {"effective_coordination_number": 2.46, "oxygen_bond_angstrom": 1.221, "share_of_its_oxygens_on_Si": 0.2, "share_of_its_oxygens_on_Hf": 0.33}, "La": {"effective_coordination_number": 5.4, "oxygen_bond_angstrom": 2.401, "share_of_its_oxygens_on_Si": 0.09, "share_of_its_oxygens_on_Hf": 0.73}}, "Si_O_Si_bridges": 46, "oxygens_on_one_Si": 4, "O_O_bonds": 0}, "structure_from_the_learned_potentials": {"cell_angstrom": [10.5, 10.5, 30.0], "elements": "Si O Si O O O O O O Si O O Si O O O Si O O O Si O O O Si O O O O O Si O Si Si Si Si Si Si O O O O O Si Si O O O Si O O Si O Si Si O O Si O Si O O O O Si O O O O O Si O O Hf O O O O O O O O Hf Hf O Hf O O Hf O O O O O O O O O Hf Hf Hf Hf Hf Hf Hf O Hf O O O O O Hf Hf Hf Hf O O O Hf O O O Hf O O O Hf O O O O O Hf Hf O O O O Hf O Hf O O O O C O O O O C O C O La C O C O O O O La O O C", "tags": "00101001100001000111111100000101000011100011011011010110011001000110111021122122111211212121211222121211122111121121221122221122221212211212122111111111111111111111111", "positions_angstrom": [[4.132, 8.754, 5.888], [2.688, 8.373, 5.186], [1.456, 0.499, 11.718], [7.721, 10.191, 6.249], [7.609, 7.578, 12.856], [3.812, 10.216, 6.496], [1.936, 1.716, 6.006], [3.783, 3.08, 10.054], [4.026, 9.024, 12.241], [5.612, 3.394, 6.6], [0.353, 2.418, 8.096], [10.269, 0.332, 6.602], [8.254, 7.881, 8.423], [9.408, 2.718, 10.316], [8.756, 3.938, 7.858], [3.432, 5.638, 8.306], [9.342, 2.672, 8.69], [3.003, 3.451, 13.764], [2.089, 7.054, 12.142], [6.246, 2.227, 10.441], [2.789, 8.342, 11.422], [5.621, 4.788, 10.557], [8.022, 1.498, 12.232], [1.312, 6.211, 9.815], [0.407, 1.832, 6.558], [3.043, 1.366, 8.276], [9.001, 9.326, 8.406], [4.945, 4.82, 6.176], [0.233, 7.231, 5.507], [1.669, 1.529, 10.486], [9.237, 6.753, 5.946], [3.306, 7.871, 9.948], [8.638, 3.799, 6.231], [2.546, 6.866, 8.931], [3.883, 5.871, 6.751], [1.753, 7.31, 6.033], [0.881, 6.28, 11.369], [6.495, 1.955, 12.02], [4.046, 0.482, 10.531], [9.83, 2.774, 5.73], [2.514, 5.866, 5.856], [5.71, 3.415, 8.204], [9.837, 3.282, 12.918], [4.128, 0.152, 12.128], [7.04, 8.724, 6.03], [6.305, 3.405, 12.734], [1.577, 9.442, 11.272], [8.46, 1.379, 8.212], [5.339, 3.409, 9.757], [10.469, 0.883, 12.193], [4.424, 7.41, 6.776], [8.34, 6.91, 11.516], [5.634, 8.903, 5.226], [6.37, 4.856, 11.993], [9.457, 2.093, 11.813], [9.16, 6.843, 7.569], [8.917, 5.226, 5.518], [3.129, 1.628, 9.82], [7.992, 7.46, 10.0], [3.354, 1.25, 6.707], [6.888, 8.104, 7.552], [9.958, 6.99, 11.654], [7.098, 3.296, 5.934], [4.581, 2.198, 6.196], [8.854, 0.055, 7.362], [2.714, 0.729, 12.761], [5.48, 0.856, 12.676], [1.863, 7.658, 7.653], [7.89, 5.34, 11.643], [5.696, 5.885, 13.033], [6.562, 6.902, 13.998], [8.114, 7.74, 5.283], [9.225, 1.551, 24.76], [6.844, 1.518, 19.549], [5.416, 5.203, 20.55], [6.416, 1.549, 24.81], [9.226, 5.054, 24.757], [8.146, 8.54, 21.151], [1.486, 3.3, 22.998], [3.981, 8.55, 24.761], [5.41, 8.556, 21.052], [8.097, 4.984, 21.044], [1.708, 8.818, 19.275], [0.02, 10.298, 24.386], [5.687, 3.206, 19.05], [4.307, 3.37, 20.644], [3.976, 1.556, 24.756], [2.913, 3.267, 19.248], [7.853, 1.551, 23.287], [5.418, 1.594, 20.99], [4.017, 6.799, 22.801], [1.99, 7.564, 15.56], [9.231, 8.552, 24.76], [0.41, 3.238, 19.112], [2.855, 8.639, 21.086], [3.973, 5.054, 24.761], [6.415, 5.049, 24.811], [4.011, 3.307, 22.801], [6.963, 4.883, 19.27], [5.27, 6.8, 24.387], [6.785, 8.603, 19.592], [2.604, 5.052, 23.285], [9.554, 3.296, 20.681], [9.464, 6.678, 20.55], [4.15, 6.892, 20.622], [6.736, 3.301, 22.997], [0.022, 6.8, 24.382], [8.158, 3.21, 19.174], [0.72, 8.326, 17.24], [8.111, 1.519, 21.142], [0.142, 1.546, 21.028], [9.262, 3.299, 22.803], [1.611, 4.975, 19.371], [1.604, 1.611, 19.602], [7.852, 5.051, 23.286], [4.282, 10.352, 20.722], [9.265, 10.299, 22.803], [1.166, 5.051, 24.808], [0.176, 5.021, 20.987], [9.528, 10.253, 20.634], [1.165, 1.549, 24.814], [6.422, 8.552, 24.812], [6.739, 10.3, 22.994], [5.265, 3.301, 24.384], [6.449, 5.487, 16.96], [8.11, 10.266, 19.202], [6.741, 6.802, 23.0], [5.273, 10.299, 24.385], [1.489, 10.301, 22.998], [4.015, 10.297, 22.804], [0.123, 8.403, 20.529], [9.265, 6.802, 22.8], [2.913, 10.461, 19.256], [2.608, 8.552, 23.287], [2.602, 1.551, 23.287], [2.891, 1.577, 21.201], [2.934, 5.087, 21.102], [1.492, 6.802, 22.992], [0.691, 4.696, 11.861], [0.016, 3.299, 24.387], [4.354, 4.462, 15.349], [7.857, 8.551, 23.288], [1.172, 8.549, 24.81], [10.454, 6.166, 18.804], [8.51, 4.817, 16.661], [0.223, 4.978, 14.034], [7.49, 5.385, 16.219], [2.644, 6.886, 19.229], [5.65, 10.326, 19.163], [5.636, 7.662, 15.018], [4.342, 0.623, 15.505], [1.849, 8.265, 16.609], [6.394, 1.122, 16.463], [5.365, 0.86, 15.99], [0.131, 2.052, 15.63], [4.241, 6.747, 16.826], [0.086, 4.355, 12.995], [5.262, 7.318, 18.815], [0.96, 1.792, 16.383], [1.812, 1.535, 17.134], [7.564, 5.894, 14.978], [2.033, 5.18, 17.299], [2.865, 8.777, 17.218], [0.172, 5.943, 16.498], [0.425, 10.459, 19.116], [7.854, 6.809, 19.198], [3.675, 3.959, 14.548]]}, "structure_after_r2SCAN": {"cell_angstrom": [10.5, 10.5, 30.0], "elements": "Si O Si O O O O O O Si O O Si O O O Si O O O Si O O O Si O O O O O Si O Si Si Si Si Si Si O O O O O Si Si O O O Si O O Si O Si Si O O Si O Si O O O O Si O O O O O Si O O Hf O O O O O O O O Hf Hf O Hf O O Hf O O O O O O O O O Hf Hf Hf Hf Hf Hf Hf O Hf O O O O O Hf Hf Hf Hf O O O Hf O O O Hf O O O Hf O O O O O Hf Hf O O O O Hf O Hf O O O O C O O O O C O C O La C O C O O O O La O O C", "tags": "00101001100001000111111100000101000011100011011011010110011001000110111021122122111211212121211222121211122111121121221122221122221212211212122111111111111111111111111", "positions_angstrom": [[4.132, 8.754, 5.888], [2.688, 8.373, 5.186], [1.466, 0.58, 11.728], [7.721, 10.191, 6.249], [7.643, 7.899, 12.504], [3.812, 10.216, 6.496], [1.936, 1.716, 6.006], [3.797, 3.153, 10.025], [4.037, 9.101, 12.188], [5.612, 3.394, 6.6], [0.353, 2.418, 8.096], [10.269, 0.332, 6.602], [8.254, 7.881, 8.423], [9.391, 2.743, 10.309], [8.756, 3.938, 7.858], [3.432, 5.638, 8.306], [9.342, 2.672, 8.69], [2.996, 3.96, 14.0], [2.099, 7.112, 12.115], [6.26, 2.306, 10.469], [2.787, 8.416, 11.407], [5.684, 4.863, 10.527], [8.013, 1.583, 12.269], [1.335, 6.186, 9.791], [0.407, 1.832, 6.558], [3.043, 1.366, 8.276], [9.001, 9.326, 8.406], [4.945, 4.82, 6.176], [0.233, 7.231, 5.507], [1.685, 1.604, 10.487], [9.237, 6.753, 5.946], [3.281, 7.908, 9.928], [8.638, 3.799, 6.231], [2.546, 6.866, 8.931], [3.883, 5.871, 6.751], [1.753, 7.31, 6.033], [0.915, 6.313, 11.341], [6.492, 2.064, 12.058], [4.065, 0.57, 10.533], [9.83, 2.774, 5.73], [2.514, 5.866, 5.856], [5.71, 3.415, 8.204], [9.779, 3.393, 12.884], [4.139, 0.23, 12.131], [7.04, 8.724, 6.03], [6.319, 3.542, 12.736], [1.586, 9.525, 11.26], [8.46, 1.379, 8.212], [5.362, 3.473, 9.765], [10.484, 0.978, 12.205], [4.424, 7.41, 6.776], [8.406, 6.982, 11.412], [5.634, 8.903, 5.226], [6.416, 4.985, 11.979], [9.447, 2.164, 11.831], [9.16, 6.843, 7.569], [8.917, 5.226, 5.518], [3.141, 1.696, 9.814], [7.972, 7.409, 9.916], [3.354, 1.25, 6.707], [6.888, 8.104, 7.552], [10.012, 7.077, 11.542], [7.098, 3.296, 5.934], [4.581, 2.198, 6.196], [8.854, 0.055, 7.362], [2.729, 0.812, 12.757], [5.471, 0.963, 12.681], [1.863, 7.658, 7.653], [7.96, 5.428, 11.663], [5.78, 6.125, 12.918], [6.632, 7.328, 13.678], [8.114, 7.74, 5.283], [9.904, 2.545, 24.15], [7.516, 2.492, 18.978], [6.041, 6.22, 19.903], [7.094, 2.542, 24.201], [9.904, 6.047, 24.148], [8.805, 9.521, 20.54], [2.164, 4.294, 22.389], [4.66, 9.543, 24.152], [6.068, 9.555, 20.484], [8.757, 5.968, 20.448], [2.322, 9.825, 18.668], [0.699, 11.292, 23.777], [6.349, 4.172, 18.486], [4.964, 4.365, 20.041], [4.655, 2.55, 24.146], [3.56, 4.281, 18.629], [8.532, 2.544, 22.678], [6.084, 2.572, 20.392], [4.696, 7.793, 22.192], [2.124, 8.584, 14.909], [9.91, 9.546, 24.151], [1.05, 4.217, 18.508], [3.498, 9.635, 20.448], [4.652, 6.047, 24.152], [7.094, 6.043, 24.202], [4.689, 4.301, 22.192], [7.638, 5.818, 18.687], [5.949, 7.794, 23.777], [7.391, 9.589, 18.997], [3.283, 6.045, 22.676], [10.216, 4.261, 20.101], [10.052, 7.687, 19.978], [4.785, 7.899, 20.025], [7.415, 4.294, 22.388], [0.701, 7.794, 23.773], [8.83, 4.146, 18.607], [1.021, 9.25, 16.733], [8.797, 2.481, 20.54], [0.827, 2.528, 20.429], [9.941, 4.293, 22.194], [2.206, 5.94, 18.835], [2.267, 2.597, 19.002], [8.531, 6.044, 22.677], [4.928, 11.349, 20.111], [9.944, 11.292, 22.193], [1.845, 6.045, 24.199], [0.834, 6.014, 20.409], [10.164, 11.24, 20.031], [1.844, 2.543, 24.205], [7.101, 9.546, 24.203], [7.418, 11.293, 22.385], [5.944, 4.294, 23.775], [6.616, 6.333, 16.591], [8.749, 11.233, 18.603], [7.42, 7.795, 22.391], [5.952, 11.292, 23.776], [2.168, 11.294, 22.389], [4.694, 11.291, 22.194], [0.756, 9.378, 19.901], [9.944, 7.796, 22.191], [3.561, 11.447, 18.618], [3.287, 9.545, 22.677], [3.28, 2.545, 22.678], [3.571, 2.578, 20.573], [3.579, 6.08, 20.495], [2.17, 7.796, 22.383], [0.69, 4.749, 11.841], [0.695, 4.293, 23.778], [4.7, 4.78, 15.35], [8.536, 9.544, 22.678], [1.851, 9.543, 24.2], [10.984, 7.071, 18.236], [8.745, 5.892, 16.534], [0.006, 5.212, 13.926], [7.693, 6.25, 15.942], [3.218, 7.848, 18.61], [6.279, 11.32, 18.549], [5.738, 8.269, 14.527], [5.248, 1.806, 15.654], [2.08, 9.236, 15.998], [7.344, 2.416, 16.45], [6.28, 2.102, 16.076], [0.239, 2.584, 15.439], [4.467, 7.63, 16.449], [-0.01, 4.488, 12.95], [5.763, 8.426, 18.23], [1.26, 2.54, 15.988], [2.307, 2.498, 16.514], [7.781, 6.535, 14.652], [2.52, 6.187, 16.678], [3.144, 9.758, 16.535], [0.544, 6.854, 16.032], [1.06, 11.46, 18.506], [8.418, 7.802, 18.613], [3.838, 4.37, 14.688]]}, "run_times": ["melt and quench of 2 cells with the learned potential PET-MAD, 64 runs (167 atoms): 2,798 to 6,594 s each on 4 vCPUs (AMD EPYC, Intel Xeon).", "r²SCAN relaxation, 121 runs (167 atoms): 194 to 1,022 s each on 16 vCPUs (AMD EPYC, Intel Xeon).", "HSE06 single point, 4 runs (167 atoms): 457 to 934 s each on 16 vCPUs (AMD EPYC, Intel Xeon)."]}